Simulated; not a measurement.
{"formula": "BiZnInS4", "space_group": "Imma", "property": "Seebeck coefficient against doping and temperature", "of": {"carriers": "electrons"}, "method": {"name": "Boltzmann equation at a constant relaxation time, on r²SCAN's bands with spin–orbit coupling", "program": "The DFT code and BoltzTraP2 26.3.1", "known_error": "In our tests on 18 doped crystals with gaps under 1 eV in r²SCAN, it missed 76 measured coefficients by 24 μV/K in the median, and nine in ten by under 100."}, "notes": ["BoltzTraP2 interpolated the bands from 410 k-points that symmetry leaves distinct, and misses further points near the edges by about 1 meV.", "Each mass is that of one parabolic band with as many electrons and the same conductivity or Seebeck coefficient. Those are of the electrons alone, and count the undoped crystal's own among them.", "The values without an axis are for grains of all orientations side by side.", "While one sign of carrier conducts, the coefficient depends on how the relaxation time changes with energy, and not on its length. The second set of values has scattering in proportion to the density of states, which in doped crystals missed measurements by more, nearly always falling short, and sometimes had the wrong sign.", "Doping only moves the Fermi level in the static crystal's bands, which is crude at 10²¹ per cm³. Phonon drag and polarons are left out, and whether the crystal can be so doped or so heated isn't calculated."], "caution": "Some of these results are doubtful; see the notes after them.", "structure": {"cell": {"a": 7.667, "b": 7.771, "c": 10.941}, "sites": [["Bi", "4c", 0.25, 0.25, 0.25], ["Zn", "4e", 0, 0.25, 0.6277], ["In", "4a", 0, 0, 0], ["S", "8h", 0, 0.0084, 0.7586], ["S", "8i", 0.2382, 0.25, 0.9949]], "relaxed_in": "r²SCAN", "starting_structure": "a calculated one from the Alexandria database"}, "values": {"net_doping_per_cm3": [1e+18, 1e+19, 1e+20, 1e+21], "seebeck_coefficient_microvolt_per_K": {"300 K": [-317, -137, -43, null], "600 K": [-407, -217, -86, null], "900 K": [-372, -277, -129, null]}, "seebeck_coefficient_with_scattering_by_density_of_states_microvolt_per_K": {"300 K": [-270, -101, -4, null], "600 K": [-354, -166, -23, null], "900 K": [-375, -209, -47, null]}, "seebeck_coefficient_by_axis_microvolt_per_K": {"a": {"300 K": [-315, -136, -40, null], "600 K": [-405, -215, -80, null], "900 K": [-390, -271, -119, null]}, "b": {"300 K": [-314, -135, -41, null], "600 K": [-403, -214, -85, null], "900 K": [-340, -274, -131, null]}, "c": {"300 K": [-323, -143, -49, null], "600 K": [-417, -227, -96, null], "900 K": [-382, -290, -142, null]}}, "conductivity_over_relaxation_time_1e18_per_ohm_m_s": {"300 K": [0.11, 1.1, 9.8, null], "600 K": [0.11, 1.1, 9.6, null], "900 K": [0.15, 1.0, 9.2, null]}, "conductivity_over_relaxation_time_by_axis_1e18_per_ohm_m_s": {"a": {"300 K": [0.15, 1.5, 13, null], "600 K": [0.15, 1.4, 12, null], "900 K": [0.19, 1.3, 11, null]}, "b": {"300 K": [0.11, 1.1, 8.8, null], "600 K": [0.1, 1.0, 8.6, null], "900 K": [0.14, 0.95, 8.3, null]}, "c": {"300 K": [0.079, 0.81, 8.1, null], "600 K": [0.081, 0.81, 8.0, null], "900 K": [0.12, 0.81, 7.9, null]}}, "undoped_seebeck_coefficient_microvolt_per_K": {"600 K": -374, "900 K": -261}, "undoped_seebeck_coefficient_with_scattering_by_density_of_states_microvolt_per_K": {"600 K": -652, "900 K": -427}, "undoped_seebeck_coefficient_by_axis_microvolt_per_K": {"a": {"600 K": -462, "900 K": -326}, "b": {"600 K": -281, "900 K": -180}, "c": {"600 K": -355, "900 K": -264}}, "undoped_conductivity_over_relaxation_time_1e18_per_ohm_m_s": {"600 K": 0.0038, "900 K": 0.089}, "undoped_conductivity_over_relaxation_time_by_axis_1e18_per_ohm_m_s": {"a": {"600 K": 0.0047, "900 K": 0.11}, "b": {"600 K": 0.0038, "900 K": 0.089}, "c": {"600 K": 0.0028, "900 K": 0.069}}, "undoped_carriers_of_each_sign_per_cm3": {"600 K": 2.8e+16, "900 K": 7e+17}, "fermi_level_above_the_conduction_band_bottom_eV": {"300 K": [-0.03, 0.06, 0.28, null], "600 K": [-0.11, 0.02, 0.27, null], "900 K": [-0.2, -0.03, 0.24, null]}, "conductivity_mass_in_electron_masses": {"300 K": [0.25, 0.25, 0.29, null], "600 K": [0.26, 0.26, 0.29, null], "900 K": [0.27, 0.27, 0.31, null]}, "seebeck_mass_in_electron_masses": {"300 K": [0.25, 0.25, 0.31, null], "600 K": [0.26, 0.26, 0.33, null], "900 K": [0.28, 0.29, 0.36, null]}, "highest_power_factor_over_relaxation_time_1e10_W_per_m_K2_s": {"300 K": 2.6, "600 K": 10, "900 K": 22}, "doping_at_that_power_factor_per_cm3": {"300 K": 3e+20, "600 K": 4e+20, "900 K": 4e+20}, "seebeck_coefficient_at_that_power_factor_microvolt_per_K": {"300 K": -31, "600 K": -59, "900 K": -85}, "with_a_coefficient_of_at_least_100_microvolt_per_K": {"highest_power_factor_over_relaxation_time_1e10_W_per_m_K2_s": {"300 K": 2.1, "600 K": 6.6, "900 K": 19}, "doping_at_that_power_factor_per_cm3": {"300 K": 1e+19, "600 K": 7e+19, "900 K": 2e+20}, "seebeck_coefficient_at_that_power_factor_microvolt_per_K": {"300 K": -135, "600 K": -100, "900 K": -101}}, "gap_of_these_bands_eV": 0.79}, "ground_state": {"method": "r²SCAN", "program": "dft", "energy_above_hull_meV_per_atom": 71, "magnetic_order": "none"}, "notes_on_the_results": {"notes": ["The undoped crystal's own electrons and holes change the coefficient by 10 μV/K or more up to 10¹⁸ per cm³ at 900 K, and the second set's often at heavier doping and lower temperature too. Those values hang on the gap, and on giving electrons and holes the same relaxation time. r²SCAN usually makes a gap too narrow. HSE06 gives these bands a gap of 1.20 eV.", "The bands have a gap of 0.79 eV, against a gap of 0.82 eV without spin–orbit coupling.", "Within 0.3 eV of their bottom, the conduction bands have minima at Γ (one valley) and at Γ (one valley, 0.27 eV higher).", "The undoped values hang on the gap, and the coefficient above all on the assumption that electrons and holes have the same relaxation time. At 600 K they hold only for a perfect crystal, since a real one's defects can outnumber so few carriers. At 300 K the gap is too wide for the sums to give them.", "A null Seebeck coefficient at one doping is where the Fermi level would lie over 0.5 eV beyond the gap, which wasn't calculated.", "The highest power factor is sought among the dopings of 10¹⁷ to 10²¹ per cm³ that give the coefficient the carriers' own sign, and leave the Fermi level within 0.5 eV of the gap. At 300, 600 and 900 K it is still rising at one of those limits. At 300, 600 and 900 K its coefficient is under 100 μV/K in size, so the carriers' own conduction of heat would leave a poor thermoelectric.", "The remaining notes are on the crystal's structure and ground state.", "Spin–orbit coupling narrows the gap in r²SCAN little, if at all. In our tests on such compounds of Pb, Bi or Po, that gap was typically 20 to 30% narrower than HSE06's, which may itself be too wide."]}, "run_times": {"this_property": ["r²SCAN+SOC single point with band energies, 3 runs (14 atoms, 72 k-points): from 40 s (bands at 27 k-points) to 3.6 min (bands at 257 k-points) on 16 vCPUs (Intel Xeon), summing to 5.8 min.", "BoltzTraP2, band interpolation and Boltzmann transport (14 atoms, 11 bands, 410 irreducible k-points): 2 s on 4 vCPUs (AMD EPYC).", "BoltzTraP2, band interpolation and search for valleys (14 atoms, 11 bands, 410 irreducible k-points): 2 s on 4 vCPUs (AMD EPYC).", "Together these used 93 vCPU-minutes."]}}